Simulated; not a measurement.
{"material": "CaAg on AlN(10-10)", "family": "contacts to nitride semiconductors", "design": {"semiconductor": "AlN", "face": "(10-10)", "contact": "CaAg"}, "name": "CaAg on AlN(10-10)", "semiconductor": "AlN", "semiconductor_face": "(10-10)", "contact": "CaAg", "contact_structure": "relaxed from COD 1509163", "contact_space_group": "Cmcm", "spin": "none, so any magnetic order is left out", "terminating_element": null, "segregated_element": null, "method": "Periodic cells of alternating semiconductor and contact, each with two interfaces and its own orientation of the contact, which takes the strain. The learned potential PET-MAD chose each cell's endings and arrangement. Our DFT code then relaxed all but the semiconductor's middle in r²SCAN (PAW, 480 eV). A barrier joins r²SCAN's Fermi level to the bulk's HSE06 band edges through the electrostatic potential in that middle, with spin–orbit coupling in the valence edge. It and the interface energy are means of the cell's two interfaces. The interface energy is against the bulk semiconductor and the strained contact, whose strain energy is the learned potential's, at the chemical potentials given, which are in the middle of any range that is left free, and against the pure element for any added atoms. That with no reservoir has each cell at the potentials that favour it least, of those that the two crystals allow. A relaxation has settled once its forces are under 0.12 eV/Å and the next step promises under 0.03 eV, or once they are under 0.35 eV/Å and two steps have gained under 0.03 eV.", "check_against_measurements": {"summary": "This method failed its comparison with measurements on such contacts. Against published electron barriers of 13 contacts on GaN and AlN, it was 1.16 eV off (root mean square), though studies of n-type and p-type layers differ by more than that among themselves. Within one study, the difference between two contacts was 1.00 eV off, which is worse than the 0.42 eV of predicting none. AlGaN₂, BN, most compounds and interface energies are unchecked. That comparison came before the search was made to favour stoichiometric faces, and a rerun of most of its cases was still worse than predicting none. The calculated gaps of GaN and AlN are 3.15 and 5.61 eV, against a measured 3.43 (Liu et al., MRS Proceedings) and 6.02 (Physical Review B 82, 075208, 2010). So these values are this method's, and aren't known to be a real contact's.", "properties": {}}, "notes": ["with one cell, the barrier is that of the arrangement found, and another search could give a different one", "every interface is clean and at 0 K; the search lets the outer 3 to 4 Å of each crystal mix, which for a reactive metal can take up most or all of the contact, as that may be only 11 Å thick", "the search is short and can miss the lowest arrangement, and the barriers have no image lowering or band bending", "the k-mesh is shifted to leave out the zone's centre, so states at a band's very edge aren't sampled; a negative barrier means that the Fermi level lies in the band, and its size is rough", "VASP supplied the band edges' small steps from the k-mesh to the true extrema, and the spin–orbit shift", "in choosing the cells, any more or less N than a stoichiometric face has was priced at whichever end of the semiconductor's range of chemical potentials favours it least"], "electron_barrier_eV": 2.37, "hole_barrier_eV": 3.24, "hse06_band_gap_eV": 5.61, "interface_energy_J_per_m2": 1.28, "interface_energy_with_no_reservoir_J_per_m2": 1.36, "values_are": "means over the cells", "cells_without_a_result": 0, "barrier_standard_error_eV": 0.27, "barrier_standard_error_is": "from the 0.27 eV by which such a contact's cells usually scatter", "chemical_potentials_against_the_elements_eV": {"Al": -1.63, "N": -1.63, "Ca": -0.31, "Ag": -0.31}, "cells": [{"contact_face": "(021)", "contact_strains_percent": [6.7, -3.4], "area_angstrom2": 61.8, "formula": "Ag18Al72Ca20N72", "electron_barrier_eV": 2.37, "hole_barrier_eV": 3.24, "interface_energy_J_per_m2": 1.28, "k_mesh": [4, 4, 1], "largest_force_eV_per_angstrom": 0.077, "relaxation_settled": true, "thickest_mixed_layer_angstrom": 0.0, "contact_atoms": 38, "contact_atoms_over_3.6_angstrom_from_the_semiconductors": 24, "structure_from_the_learned_potential": {"lattice_angstrom": [[6.212, 4.974, 0.0], [-6.212, 4.974, 0.0], [-2.158, -2.545, 40.624]], "species": ["Ag", "Ag", "Ag", "Ag", "Ag", "Ca", "Ca", "Ca", "Ca", "Al", "Al", "N", "N", "N", "Al", "N", "Al", "N", "N", "N", "N", "Al", "Al", "Al", "Al", "Al", "Al", "Al", "Al", "N", "N", "N", "N", "N", "N", "N", "N", "Al", "Al", "Al", "Al", "Al", "N", "Al", "N", "Al", "N", "Al", "N", "Al", "N", "Al", "N", "Al", "N", "Al", "N", "Al", "N", "Al", "N", "Al", "N", "Al", "N", "Al", "N", "Al", "N", "Al", "N", "Al", "N", "Al", "N", "Al", "N", "Al", "N", "Al", "N", "Al", "N", "Al", "N", "Al", "N", "Al", "N", "Al", "N", "Al", "N", "Al", "N", "Al", "N", "Al", "N", "Al", "N", "Al", "N", "Al", "N", "Al", "N", "Al", "N", "Al", "N", "Al", "N", "Al", "N", "Al", "N", "Al", "N", "Al", "N", "Al", "Al", "Al", "Al", "N", "N", "N", "N", "N", "N", "N", "N", "Al", "Al", "Al", "Al", "Al", "Al", "Al", "Al", "N", "N", "N", "N", "Al", "N", "N", "N", "Al", "Al", "N", "Al", "Ca", "Ca", "Ca", "Ca", "Ag", "Ag", "Ag", "Ag", "Ag", "Ca", "Ca", "Ca", "Ca", "Ag", "Ag", "Ag", "Ag", "Ca", "Ca", "Ca", "Ca", "Ag", "Ag", "Ag", "Ag", "Ca", "Ca", "Ca", "Ca"], "cartesian_positions_angstrom": [[0.046, 7.679, -15.613], [3.045, 5.236, -14.937], [-3.048, 5.266, -14.157], [-0.37, 5.284, -13.952], [-5.72, 5.145, -13.886], [1.555, 2.962, -13.214], [-1.523, 2.465, -13.152], [-1.569, 7.993, -13.15], [1.578, 7.362, -13.062], [-3.108, 4.917, -11.265], [-0.033, 4.931, -11.256], [3.101, 3.081, -11.253], [0.004, 3.035, -11.251], [-3.103, 3.021, -11.256], [0.03, 9.924, -11.23], [-0.006, 8.025, -11.229], [3.102, 4.952, -11.149], [1.526, 5.58, -10.362], [-1.576, 5.549, -10.359], [4.677, 5.574, -10.351], [-4.632, 5.551, -10.346], [1.552, 2.477, -10.3], [-1.555, 7.448, -10.292], [-1.543, 2.503, -10.273], [1.543, 7.484, -10.256], [-1.56, 4.979, -8.514], [1.543, 4.973, -8.514], [4.665, 4.972, -8.508], [-4.652, 4.981, -8.507], [1.552, 3.079, -8.533], [-1.556, 8.05, -8.528], [-1.553, 3.084, -8.513], [1.554, 8.06, -8.502], [3.103, 5.568, -7.647], [-0.005, 5.571, -7.641], [0.002, 0.598, -7.638], [-3.105, 5.574, -7.632], [-3.108, 7.469, -7.611], [0.002, 2.496, -7.609], [-0.005, 7.468, -7.605], [3.108, 7.466, -7.603], [-0.001, 4.986, -5.819], [0.001, 3.088, -5.838], [-3.105, 4.986, -5.817], [-3.105, 3.087, -5.835], [3.106, 4.986, -5.82], [3.105, 3.089, -5.839], [0.001, 0.013, -5.818], [-0.001, 8.062, -5.837], [-1.553, 2.501, -4.931], [4.659, 5.576, -4.931], [1.553, 7.475, -4.931], [1.553, 5.576, -4.931], [1.553, 2.501, -4.931], [-4.659, 5.576, -4.931], [-1.553, 7.475, -4.931], [-1.553, 5.576, -4.931], [1.553, 4.988, -3.138], [1.553, 3.089, -3.138], [-1.553, 4.988, -3.138], [-1.553, 3.089, -3.138], [4.659, 4.988, -3.138], [-1.553, 8.062, -3.138], [-4.659, 4.988, -3.138], [1.553, 8.062, -3.138], [0.0, 2.501, -2.242], [0.0, 0.602, -2.242], [-3.106, 2.501, -2.242], [3.106, 5.576, -2.242], [3.106, 2.501, -2.242], [-3.106, 5.576, -2.242], [0.0, 7.475, -2.242], [0.0, 5.576, -2.242], [3.106, 4.988, -0.448], [3.106, 3.089, -0.448], [0.0, 4.988, -0.448], [0.0, 3.089, -0.448], [0.0, 0.014, -0.448], [0.0, 8.062, -0.448], [-3.106, 4.988, -0.448], [-3.106, 3.089, -0.448], [1.553, 2.501, 0.448], [-4.659, 5.576, 0.448], [-1.553, 2.501, 0.448], [4.659, 5.576, 0.448], [-1.553, 7.475, 0.448], [-1.553, 5.576, 0.448], [1.553, 7.475, 0.448], [1.553, 5.576, 0.448], [4.659, 4.988, 2.242], [-1.553, 8.062, 2.242], [1.553, 4.988, 2.242], [1.553, 3.089, 2.242], [-4.659, 4.988, 2.242], [1.553, 8.062, 2.242], [-1.553, 4.988, 2.242], [-1.553, 3.089, 2.242], [3.106, 2.501, 3.138], [-3.106, 5.576, 3.138], [0.0, 2.501, 3.138], [0.0, 0.602, 3.138], [0.0, 7.475, 3.138], [0.0, 5.576, 3.138], [-3.106, 2.501, 3.138], [3.106, 5.576, 3.138], [0.0, 0.014, 4.931], [0.0, 8.062, 4.931], [3.106, 4.988, 4.931], [3.106, 3.089, 4.931], [-3.106, 4.988, 4.931], [-3.106, 3.089, 4.931], [0.0, 4.988, 4.931], [0.0, 3.089, 4.931], [-1.552, 7.474, 5.817], [-1.553, 5.575, 5.835], [1.554, 2.501, 5.818], [-4.66, 5.576, 5.836], [1.553, 7.474, 5.819], [1.554, 5.576, 5.838], [-1.553, 2.5, 5.82], [4.658, 5.577, 5.838], [-1.55, 4.981, 7.604], [-4.66, 4.982, 7.605], [4.658, 4.984, 7.609], [1.556, 4.984, 7.609], [-1.551, 8.061, 7.632], [1.558, 3.086, 7.638], [1.551, 8.059, 7.641], [-1.554, 3.082, 7.646], [-3.103, 5.574, 8.506], [0.001, 5.571, 8.515], [-0.001, 0.593, 8.523], [3.107, 5.567, 8.532], [0.009, 2.488, 8.507], [-3.097, 7.469, 8.509], [3.099, 7.462, 8.514], [-0.005, 7.465, 8.512], [-3.111, 5.001, 10.262], [0.013, 4.988, 10.276], [0.002, 9.936, 10.283], [3.107, 4.963, 10.298], [0.023, 3.086, 10.348], [3.134, 3.064, 10.351], [-0.022, 8.038, 10.351], [-3.125, 3.095, 10.366], [-1.548, 2.464, 11.148], [-4.663, 5.54, 11.232], [4.655, 5.568, 11.25], [1.56, 5.527, 11.249], [1.584, 2.465, 11.236], [1.522, 7.422, 11.248], [-1.547, 5.509, 11.261], [-1.551, 7.406, 11.267], [-3.084, 4.837, 13.08], [-0.021, 0.492, 13.125], [0.02, 5.009, 13.162], [3.098, 5.466, 13.21], [1.057, 7.789, 13.905], [1.896, 2.688, 13.926], [-1.632, 7.709, 14.146], [-1.351, 2.742, 14.92], [-4.545, 5.314, 15.611], [5.062, 4.726, 16.7], [2.057, 7.329, 16.683], [-1.719, 5.656, 16.802], [1.33, 3.19, 16.852], [-4.585, 5.158, 18.34], [-1.448, 2.645, 18.048], [-0.148, 7.758, 18.904], [2.941, 5.306, 18.885], [-3.066, 7.312, 20.188], [0.083, 4.766, 20.153], [-3.582, 3.113, 20.43], [-0.53, 0.674, 20.467], [-0.282, 7.623, 21.722], [2.816, 5.133, 21.743], [-2.063, 5.265, 22.282], [1.007, 2.809, 22.574], [-4.929, 4.764, 23.794], [-1.777, 2.271, 23.775], [0.711, 5.675, 23.945], [-2.483, 8.083, 23.924]]}, "structure_relaxed_in_r2scan": {"lattice_angstrom": [[6.212, 4.974, 0.0], [-6.212, 4.974, 0.0], [-2.098, -2.618, 40.505]], "species": ["Ag", "Ag", "Ag", "Ag", "Ag", "Ca", "Ca", "Ca", "Ca", "Al", "Al", "N", "N", "N", "Al", "N", "Al", "N", "N", "N", "N", "Al", "Al", "Al", "Al", "Al", "Al", "Al", "Al", "N", "N", "N", "N", "N", "N", "N", "N", "Al", "Al", "Al", "Al", "Al", "N", "Al", "N", "Al", "N", "Al", "N", "Al", "N", "Al", "N", "Al", "N", "Al", "N", "Al", "N", "Al", "N", "Al", "N", "Al", "N", "Al", "N", "Al", "N", "Al", "N", "Al", "N", "Al", "N", "Al", "N", "Al", "N", "Al", "N", "Al", "N", "Al", "N", "Al", "N", "Al", "N", "Al", "N", "Al", "N", "Al", "N", "Al", "N", "Al", "N", "Al", "N", "Al", "N", "Al", "N", "Al", "N", "Al", "N", "Al", "N", "Al", "N", "Al", "N", "Al", "N", "Al", "N", "Al", "N", "Al", "Al", "Al", "Al", "N", "N", "N", "N", "N", "N", "N", "N", "Al", "Al", "Al", "Al", "Al", "Al", "Al", "Al", "N", "N", "N", "N", "Al", "N", "N", "N", "Al", "Al", "N", "Al", "Ca", "Ca", "Ca", "Ca", "Ag", "Ag", "Ag", "Ag", "Ag", "Ca", "Ca", "Ca", "Ca", "Ag", "Ag", "Ag", "Ag", "Ca", "Ca", "Ca", "Ca", "Ag", "Ag", "Ag", "Ag", "Ca", "Ca", "Ca", "Ca"], "cartesian_positions_angstrom": [[0.063, 7.727, -15.595], [3.1, 5.293, -14.944], [-3.061, 5.314, -14.05], [-0.41, 5.33, -13.961], [-5.712, 5.163, -13.881], [1.545, 3.032, -13.24], [-1.531, 2.476, -13.152], [-1.57, 8.084, -13.164], [1.581, 7.339, -13.057], [-3.105, 4.935, -11.304], [-0.04, 4.958, -11.272], [3.104, 3.112, -11.242], [0.003, 3.064, -11.23], [-3.103, 3.035, -11.217], [0.037, 9.949, -11.239], [-0.002, 8.053, -11.208], [3.103, 5.004, -11.22], [1.525, 5.596, -10.347], [-1.577, 5.561, -10.338], [4.679, 5.589, -10.334], [-4.627, 5.566, -10.332], [1.562, 2.494, -10.319], [-1.563, 7.462, -10.31], [-1.543, 2.516, -10.274], [1.543, 7.5, -10.257], [-1.56, 4.99, -8.533], [1.545, 4.983, -8.541], [4.664, 4.981, -8.534], [-4.649, 4.994, -8.526], [1.554, 3.087, -8.52], [-1.555, 8.058, -8.514], [-1.552, 3.094, -8.493], [1.554, 8.071, -8.482], [3.104, 5.572, -7.638], [-0.002, 5.576, -7.632], [0.002, 0.603, -7.63], [-3.104, 5.58, -7.62], [-3.108, 7.477, -7.621], [0.004, 2.502, -7.619], [-0.006, 7.474, -7.615], [3.108, 7.472, -7.61], [-0.0, 4.988, -5.834], [0.002, 3.089, -5.825], [-3.105, 4.988, -5.83], [-3.105, 3.088, -5.821], [3.105, 4.988, -5.835], [3.105, 3.09, -5.826], [0.0, 0.015, -5.833], [-0.002, 8.063, -5.823], [-1.553, 2.501, -4.931], [4.659, 5.576, -4.931], [1.553, 7.475, -4.931], [1.553, 5.576, -4.931], [1.553, 2.501, -4.931], [-4.659, 5.576, -4.931], [-1.553, 7.475, -4.931], [-1.553, 5.576, -4.931], [1.553, 4.988, -3.138], [1.553, 3.089, -3.138], [-1.553, 4.988, -3.138], [-1.553, 3.089, -3.138], [4.659, 4.988, -3.138], [-1.553, 8.062, -3.138], [-4.659, 4.988, -3.138], [1.553, 8.062, -3.138], [0.0, 2.501, -2.242], [0.0, 0.602, -2.242], [-3.106, 2.501, -2.242], [3.106, 5.576, -2.242], [3.106, 2.501, -2.242], [-3.106, 5.576, -2.242], [0.0, 7.475, -2.242], [0.0, 5.576, -2.242], [3.106, 4.988, -0.448], [3.106, 3.089, -0.448], [0.0, 4.988, -0.448], [0.0, 3.089, -0.448], [0.0, 0.014, -0.448], [0.0, 8.062, -0.448], [-3.106, 4.988, -0.448], [-3.106, 3.089, -0.448], [1.553, 2.501, 0.448], [-4.659, 5.576, 0.448], [-1.553, 2.501, 0.448], [4.659, 5.576, 0.448], [-1.553, 7.475, 0.448], [-1.553, 5.576, 0.448], [1.553, 7.475, 0.448], [1.553, 5.576, 0.448], [4.659, 4.988, 2.242], [-1.553, 8.062, 2.242], [1.553, 4.988, 2.242], [1.553, 3.089, 2.242], [-4.659, 4.988, 2.242], [1.553, 8.062, 2.242], [-1.553, 4.988, 2.242], [-1.553, 3.089, 2.242], [3.106, 2.501, 3.138], [-3.106, 5.576, 3.138], [0.0, 2.501, 3.138], [0.0, 0.602, 3.138], [0.0, 7.475, 3.138], [0.0, 5.576, 3.138], [-3.106, 2.501, 3.138], [3.106, 5.576, 3.138], [0.0, 0.014, 4.931], [0.0, 8.062, 4.931], [3.106, 4.988, 4.931], [3.106, 3.089, 4.931], [-3.106, 4.988, 4.931], [-3.106, 3.089, 4.931], [0.0, 4.988, 4.931], [0.0, 3.089, 4.931], [-1.554, 7.474, 5.831], [-1.553, 5.574, 5.822], [1.553, 2.501, 5.832], [-4.66, 5.575, 5.824], [1.552, 7.474, 5.835], [1.554, 5.576, 5.826], [-1.555, 2.501, 5.835], [4.657, 5.577, 5.826], [-1.557, 4.985, 7.613], [-4.667, 4.986, 7.615], [4.65, 4.989, 7.62], [1.552, 4.988, 7.62], [-1.559, 8.066, 7.622], [1.551, 3.089, 7.628], [1.546, 8.061, 7.635], [-1.562, 3.085, 7.638], [-3.11, 5.582, 8.489], [-0.006, 5.579, 8.495], [-0.007, 0.599, 8.505], [3.1, 5.573, 8.522], [0.0, 2.495, 8.529], [-3.104, 7.479, 8.531], [3.093, 7.47, 8.547], [-0.015, 7.474, 8.532], [-3.122, 5.016, 10.269], [0.0, 4.998, 10.278], [-0.019, 9.949, 10.292], [3.102, 4.977, 10.32], [0.012, 3.098, 10.325], [3.119, 3.075, 10.338], [-0.04, 8.05, 10.335], [-3.138, 3.109, 10.361], [-1.55, 2.508, 11.221], [-4.675, 5.557, 11.211], [4.647, 5.591, 11.231], [1.544, 5.556, 11.23], [1.571, 2.483, 11.252], [1.496, 7.449, 11.267], [-1.559, 5.524, 11.23], [-1.569, 7.425, 11.308], [-3.105, 4.764, 13.089], [-0.036, 0.516, 13.122], [-0.018, 5.041, 13.154], [3.072, 5.544, 13.243], [0.929, 7.811, 13.948], [1.794, 2.72, 13.909], [-1.758, 7.729, 14.082], [-1.248, 2.749, 14.925], [-4.487, 5.392, 15.596], [5.156, 4.728, 16.652], [2.168, 7.388, 16.615], [-1.64, 5.664, 16.765], [1.407, 3.226, 16.837], [-4.526, 5.177, 18.302], [-1.365, 2.652, 17.995], [-0.009, 7.771, 18.854], [3.036, 5.344, 18.836], [-2.991, 7.334, 20.126], [0.157, 4.743, 20.112], [-3.485, 3.13, 20.369], [-0.452, 0.702, 20.409], [-0.232, 7.617, 21.648], [2.868, 5.138, 21.661], [-1.964, 5.288, 22.204], [1.111, 2.813, 22.514], [-4.829, 4.772, 23.703], [-1.646, 2.296, 23.693], [0.784, 5.693, 23.892], [-2.403, 8.099, 23.846]]}}], "notes_on_the_results": {"notes": ["the search could add or remove atoms at the chemical potentials given, as if from a reservoir, and the interface energy includes what that gained; had the two crystals been their only source, with pure elements left over, the same cells would give 1.36 J/m², or less if those elements reacted in turn"]}, "run_times": ["structure search with the learned potential PET-MAD (182 atoms): 694 s on 16 vCPUs (AMD EPYC).", "r²SCAN relaxation in our DFT code (182 atoms): 466 s on 16 vCPUs (Intel Xeon).", "r²SCAN single point in our DFT code (182 atoms): 792 s on 16 vCPUs (Intel Xeon)."]}